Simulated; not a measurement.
{"step": "SiClF3* → SiClF2* + F*", "face": "ZrSi₂(021)", "about": "Part of a network of reactions for the thermal atomic layer deposition of ZrSi2 on itself. The slab was cut from the crystal at rev-vdW-DF2's lattice (a = 3.698, b = 14.789, c = 3.674 Å), and is 8.9 Å thick, with its lowest 56% of atoms held and Si outermost. In rev-vdW-DF2 it had the lowest surface energy, by only 2.8%, of 36 endings of 9 low-index faces that aren't polar, each in its smallest cell, at chemical potentials midway between those of the film's equilibria with its two neighbouring solids. In rev-vdW-DF2's tests of this slab with Cl, CO and an adatom, a finer k-mesh than the energies' moved an energy of adsorption by up to 0.02 eV (1.3%), a wider cell (where the site was the same) by 0.03 eV (2.3%), and more held layers by 0.10 eV (7.1%), where the percentages are of those energies' mean size. By rev-vdW-DF2's static energies this ending would take up more Si even at the film's Si-poor limit, so a lone fragment here binds to a face that would probably be partly covered.", "method": "Plane-wave PAW DFT in our DFT code. rev-vdW-DF2 made the structures and vibrations, from starts that learned potentials proposed, and r²SCAN+rVV10, optB88-vdW and RPBE are single points on those structures. optB88-vdW is close kin to rev-vdW-DF2, so their agreement shows little, and RPBE has no dispersion, so it binds large fragments too weakly. A star marks what is adsorbed. Each fragment is alone in its cell on a clean face, where a film that grows is crowded and rough. Energies are electronic, with no zero-point energy unless they say so. The slab is Zr18Si36, with its lowest 30 atoms held, in a cell of 0.92 nm² by 27.5 Å, with a dipole correction. Its k-mesh is 2×2 shifted for structures and 3×3 for energies, which are extrapolated from a Gaussian smearing of 0.2 eV. Each energy had a search for lower electronic states. rev-vdW-DF2's also tested for a magnet, and the other methods have spin only where it found one. Wavenumbers are with the slab held still, so by the reduced mass the stretch of a bond to one of its atoms is too low, by up to about half where that atom is much the lighter. Reactants and products are each at their lowest found, and apart, from runs that aren't among those timed here. For a metal complex that any cycle doses, a whole silane, H2, O2, O3 and N2O, that is only among the forms in which it lands from the gas. Free molecules and solids were relaxed in rev-vdW-DF2 too, in cells and meshes of their own, and each method has one cutoff for them and the slab. Atoms count as bonded within 1.22 times the sum of their covalent radii plus 0.1 Å, and hollows of different stacking aren't told apart.", "search": "The learned potential PET-MAD began 36 scans and 80 guesses with the bonds half made, and refined the lowest. Another learned potential climbed from 32 copies of the lowest tops. DFT tried 2 of the lowest paths, and a lower one may exist. Moves between sites and conformers are taken to be faster than the step. One calculator jumped between all these structures, which is the likely cause of any warning on its trajectory's energy.", "known_errors": ["Against 15 barriers of small molecules on Ru, Rh, Ir and NiAl, derived from measurements (three are those of functionals that match molecular beams, one of them RPBE), the mean absolute error was 0.41 eV (46% of the mean size) in rev-vdW-DF2, 0.50 (55%) in r²SCAN+rVV10, 0.35 (39%) in optB88-vdW and 0.16 (18%) in RPBE. On average rev-vdW-DF2 put the 7 from the gas 0.56 eV (77%) too low, the 5 splittings on the surface 0.29 eV (31%) too low and the 3 recombinations 0.28 eV (22%) too high. In rev-vdW-DF2, 29 differences between them of over 0.2 eV (0.87 on average) were 58% off, and 86% had the right sign. So rev-vdW-DF2 missed our pass mark (0.2 eV and 25%, with differences under 50% off and 85% right in sign). RPBE met it. Trends between faces are barely tested. No measured case had a halogen, a precursor or a large ligand, or was on Mo or a silicide.", "A random 162 steps were searched again on PET-MAD alone, about three times as hard and from another seed. In rev-vdW-DF2 its top was over 0.1 eV lower (about 14% of a typical barrier) in 24, and that much higher in 11. Only 10 of the lower ones were converged saddles that lead to the products, and those were at most 0.5 eV lower.", "As a test of the program alone, VASP made r²SCAN+rVV10 single points on the same structures for 1099 steps of smaller fragments without spin. Its barriers differed from our DFT code's by a mean 0.004 eV (0.6% of their mean size), and by at most 0.03."], "outcome": "The top is a saddle that was converged on DFT's forces, with a negative curvature along its mode. DFT relaxations from its two sides gave the structures before and after it. Those could stop at 0.05 eV/Å, so either may be a shelf and no true minimum. The saddle's mode hardly changes the reacting F–Si distance, so it's mainly another motion, such as a turn, a slide or an approach to the slab.", "top_above_the_reactants_eV": {"rev-vdW-DF2": 0.35, "r²SCAN+rVV10": 0.38, "optB88-vdW": 0.35, "RPBE": 0.65, "range": "0.30 eV, 69% of their mean size (0.03 eV without RPBE)"}, "top_above_the_free_molecule_eV": {"rev-vdW-DF2": 0.1, "r²SCAN+rVV10": 0.1, "optB88-vdW": 0.02, "RPBE": 0.76, "range": "0.74 eV, 302% of their mean size (0.08 eV without RPBE)", "signs": "too near zero to tell"}, "reaction_energy_eV": {"rev-vdW-DF2": -0.89, "r²SCAN+rVV10": -0.94, "optB88-vdW": -0.84, "RPBE": -0.43, "range": "0.51 eV, 66% of their mean size (0.10 eV without RPBE)", "signs": "agree"}, "rates": {"about": "By transition-state theory, at kT/h over the highest in free energy of the top and the two sides, with no tunnelling, diffusion or count of equivalent paths. Where two fragments meet, a constant is per site, and is to be multiplied by both coverages. The adsorbate's atoms vibrate harmonically on a rigid slab, with imaginary modes and those under 50 cm⁻¹ raised to that, which understates the entropy of what is loosely bound.", "°C": [200, 300, 400], "forward": {"rev-vdW-DF2_zero_point_change_to_the_top_eV": -0.04, "rev-vdW-DF2_prefactor_over_the_top_at_300_°C_per_s": "4.8e+11", "log10_rate_constant_per_s": {"rev-vdW-DF2": [8.4, 9.0, 9.4], "r²SCAN+rVV10": [8.0, 8.7, 9.2], "optB88-vdW": [8.3, 8.9, 9.3], "RPBE": [5.2, 6.3, 7.1], "range": [3.2, 2.7, 2.3], "range_without_RPBE": [0.4, 0.3, 0.2]}}, "backward": {"rev-vdW-DF2_zero_point_change_to_the_top_eV": 0.0, "rev-vdW-DF2_prefactor_over_the_top_at_300_°C_per_s": "3.2e+12", "log10_rate_constant_per_s": {"rev-vdW-DF2": [-0.7, 1.6, 3.3], "r²SCAN+rVV10": [-1.5, 0.9, 2.6], "optB88-vdW": [-0.2, 2.1, 3.6], "RPBE": [1.1, 3.1, 4.5], "range": [2.6, 2.2, 1.9], "range_without_RPBE": [1.3, 1.2, 1.0]}}, "from_the_gas": {"about": "Of an ideal gas that is trapped at every collision, and then either leaves or takes this step, on 15 sites a nm².", "collisions_per_site_and_s_at_10_Pa": [7400.0, 6700.0, 6200.0], "log10_chance_per_collision": {"rev-vdW-DF2": [-5.2, -4.9, -4.6], "r²SCAN+rVV10": [-5.2, -4.8, -4.6], "optB88-vdW": [-4.4, -4.2, -4.0], "RPBE": [-12.2, -10.7, -9.5], "range": [7.8, 6.5, 5.5], "range_without_RPBE": [0.8, 0.7, 0.6]}}}, "in_rev-vdW-DF2": {"apart": {"SiClF3*": "no bond to the slab", "F*": "F to 1 Si and 1 Zr", "SiClF2*": "Si to 1 Si; Cl to 1 Zr"}, "along_the_path": {"before": {"eV_against_the_top_on_the_structures_mesh": -0.31, "parting_F1–Si2_Å": 1.58, "bonded": "no bond to the slab"}, "top": {"eV_against_the_top_on_the_structures_mesh": 0.0, "parting_F1–Si2_Å": 1.72, "bonded": "F to 1 Zr; Si to 1 Si"}, "after": {"eV_against_the_top_on_the_structures_mesh": -0.43, "parting_F1–Si2_Å": 2.62, "bonded": "F to 1 Zr; Si to 1 Si"}}, "at_the_top": {"bonds_to_the_slab_Å": {"F1–Zr(s)": [2.32], "Si2–Si(s)": [2.58]}, "own_bonds_Å": {"F1–Si2": 1.72, "Si2–F3": 1.61, "Si2–F4": 1.63, "Si2–Cl5": 2.08}, "bader_charge_e": -0.42, "bader_charges_e": {"F1": -0.89, "Si2": 2.93, "F3": -0.86, "F4": -0.87, "Cl5": -0.73}, "work_function_eV": {"clean": 4.95, "with_it": 5.88}, "d_band_centre_of_the_bonded_atoms_when_clean_eV": 1.3, "largest_move_of_a_slab_atom_Å": 0.14, "wavenumbers_cm-1": "47i 31 50 55 99 114 193 233 272 308 368 467 534 758 863", "structure_Å": "F1 0.00 0.00 1.31; Si2 1.40 -0.73 1.98; F3 1.11 -2.28 2.29; F4 2.99 -0.35 1.97; Cl5 1.01 0.15 3.83; Zr(s) -0.38 0.27 -0.97; Si(s) 1.91 -1.28 -0.49"}}, "notes": ["SiClF3* is taken as it lands from the gas, with no full bond from its Si to the slab. A form with one may be much lower, and may be the one in which it lands on another face.", "In RPBE the reactant lies above the free molecule at this structure, so that method's rates here mean little."], "run_times": ["a search for a fragment's poses with the learned potential PET-MAD (59 atoms): 282 s on 16 vCPUs (AMD EPYC).", "a search for a step's saddles with the learned potential PET-MAD (59 atoms): 1,457 s on 16 vCPUs (Intel Xeon).", "rev-vdW-DF2 search for a saddle and its ends in our DFT code, with the learned potential PET-MAD choosing the steps (59 atoms): 579 s on 16 vCPUs (AMD EPYC).", "rev-vdW-DF2 relaxation of a slab in our DFT code (54 atoms): 18 s on 16 vCPUs (AMD EPYC).", "rev-vdW-DF2 single point on a slab in our DFT code, with a search for lower electronic states, 3 runs (54 to 59 atoms): 10 to 330 s each on 16 vCPUs (AMD EPYC, Intel Xeon).", "r²SCAN+rVV10 single point on a slab in our DFT code, with a search for lower electronic states, 2 runs (54 to 59 atoms): 90 to 227 s each on 16 vCPUs (AMD EPYC, Intel Xeon).", "optB88-vdW single point on a slab in our DFT code, with a search for lower electronic states, 2 runs (54 to 59 atoms): 75 to 99 s each on 16 vCPUs (Intel Xeon).", "RPBE single point on a slab in our DFT code, with a search for lower electronic states, 2 runs (54 to 59 atoms): 42 to 69 s each on 16 vCPUs (Intel Xeon).", "searches for saddles and their ends with a learned potential, and not DFT (59 atoms): 23 s on one shared H100.", "rev-vdW-DF2 force constants of an adsorbate by finite differences in our DFT code (59 atoms): 300 s on 16 vCPUs (AMD EPYC)."]}